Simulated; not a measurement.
{"formula": "Mg6PdSb2", "space_group": "P-62m", "property": "Mössbauer parameters", "of": {"nucleus": "121Sb"}, "method": {"name": "r²SCAN", "program": "dft", "known_error": "In our tests its isomer shifts missed 16 measured ones by 0.5 mm/s on average, and its quadrupole couplings missed 83 measured ones of various elements, three of them Sb's, by 10% in the median."}, "notes": ["The parameters are for atoms at rest. Velocities are for the γ ray of 37.13 keV. The coupling is eQVzz, for the ground level's tabulated quadrupole moment Q of −543 mb (Stone, IAEA, INDC(NDS)-0833, 2021).", "The isomer shift is against InSb, from the density at the nucleus by a straight line that is fitted to the measured shifts of 16 sites. In our tests that line put InSb itself at +0.47 mm/s, and not at zero. How well it ranks similar crystals hasn't been tested.", "Spin–orbit coupling is left out, which can move the gradients at and beside Sb. In our tests it moved some heavy elements' by next to nothing, and Bi's in Bi₂Se₃ by over half."], "caution": "Some of these results are doubtful; see the notes after them.", "values": {"sites": {"Sb": {"isomer_shift_mm_per_s": 0.71, "quadrupole_coupling_mm_per_s": 2.07, "Vzz_1e21_V_per_m2": -4.71, "asymmetry": 0, "Vzz_axis": "along c"}}}, "structure": {"cell": {"a": 7.417, "c": 4.144}, "sites": [["Mg", "3f", 0.3768, 0, 0], ["Mg", "3g", 0.7618, 0, 0.5], ["Pd", "1a", 0, 0, 0], ["Sb", "2d", "1/3", "2/3", 0.5]], "relaxed_in": "r²SCAN", "starting_structure": "a calculated one from the Alexandria database"}, "ground_state": {"method": "r²SCAN", "program": "dft", "energy_above_hull_meV_per_atom": 44, "magnetic_order": "none"}, "notes_on_the_results": {"notes": ["At Sb, a coarser mesh of k-points changes the quadrupole coupling by 0.17 mm/s.", "By Löwdin's projections, Sb's valence shell holds 1.86 s and 4.87 p electrons, of which the p orbital along the axis of Vzz holds 1.64 electrons, and the two across it 1.61 each on average. These counts move charge from anions to cations, so they compare only between sites with like neighbours, and to about 0.03 electron. In our tests an imbalance of under 0.2 electron followed the gradient poorly. In a few test crystals an s electron was worth about −19 mm/s of shift, and a p electron +1."]}, "run_times": {"this_property": ["r²SCAN single point with electric field gradients (9 atoms, 2,420 k-points): 19 s on 16 vCPUs (Intel Xeon).", "r²SCAN single point with electric field gradients (9 atoms, 1,215 k-points): 33 s on 4 vCPUs (AMD EPYC).", "r²SCAN single point (9 atoms, 588 k-points): 37 s on 4 vCPUs (AMD EPYC).", "Together these used 9.7 vCPU-minutes."]}}